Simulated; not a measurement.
{"formula": "Zr2TiN", "space_group": "Immm", "property": "barrier to an atom's migration", "of": {"atom": "N", "mechanism": "vacancy", "path": "the easiest"}, "method": {"name": "r²SCAN in a supercell, on paths from nudged elastic bands in the learned potential PET-MAD", "program": "The DFT code, with UPET 0.3.1 and ASE 3.30 for the paths", "known_error": ""}, "notes": ["The barrier is the least energy, above the lowest form of one isolated vacancy, at which the hops that were found join into an endless path. The energy to make the vacancy, its binding to other defects, and zero-point motion are left out.", "The supercell has 60 atoms and repeats every 10.0 Å, with the crystal's lattice held. The vacancy is neutral, since the crystal is a metal.", "The potential's own figures and the size corrections come from structures that the learned potential PET-MAD relaxed and DFT didn't. The potential was trained on r²SCAN.", "Each energy has its own size correction, for the strain between the defect and its periodic copies, which the potential finds in a cell of 300 atoms.", "The limiting hop is that of DFT's path, and needn't be the one that sets the potential's own barrier.", "The search follows a limited number of forms and hops, and can miss a lower path.", "Fixed settings of the search for hops, unless a run says otherwise: BFGS relaxes the defect's forms to 0.015 eV/Å or for 150 steps, whichever comes first. Each hop is first relaxed halfway along, in up to 5 of the roomiest ways past the atoms in between. Only hops that may bear on a barrier, and a few more, get a band, by one of those ways. Another way gets one only if its middle lies below that band's top, so a lower way can be missed. A band starts with 5 to 9 images between its ends, and has springs of 1 eV/Å² and the improved tangent. FIRE moves it to 0.3 eV/Å or for 25 steps, and then, with its top image climbing and looser limits for the others, to 0.04 eV/Å or for 80 steps. A band that passes a resting place is split there. A top image that hasn't settled is then moved on its own, by BFGS. A hop is given up if its ends relax to other places, if over 0.12 eV/Å is left on its top image, or if an atom jumps over 2.2 Å between images. In a larger cell BFGS relaxes each form and saddle to 0.01 eV/Å or for 110 steps, with a saddle kept from moving along its unstable mode, or along its band if none is found. It counts as lost there if its fastest atom's distance to one of its 4 nearest neighbours changes by over 0.3 Å. Any band still running 120 minutes into the search is stopped, and so is any relaxation at 180 minutes.", "Fixed settings of the denser bands in PET-MAD: up to 12 hops that still have no saddle, and may decide the easiest path or the barrier that was asked for, get such bands from two starts, and keep the lower. Those have 7 to 35 images between their ends, whatever number the run has set, and springs of 5 eV/Å². FIRE moves them whole for up to 250 steps, and only then do their top images climb, by BFGS. They are given up 220 minutes into the search, and in this potential the search's other two limits on time are 180 minutes longer than usual.", "Fixed settings of DFT's correction of a hop: it takes up to 10 quasi-Newton steps, which start from the potential's force constants and move no atom over 0.2 Å. They end once the next is predicted to change the energy by under 0.02 eV, or 0.06 after the last that is allowed, and that change is added. A saddle whose first forces reach 0.15 eV/Å (rms) is also tested by a step off it, if any step is left."], "values": {"barrier_eV": 2.51, "path_crosses_the_crystal": "along b", "hops_calculated_in_DFT": [{"between": "two N sites", "length_Å": 4.08, "direction": "along b", "saddle_above_the_lowest_form_eV": 2.51}, {"between": "two N sites", "length_Å": 5.64, "direction": "along ⟨111⟩", "saddle_above_the_lowest_form_eV": 2.55}], "neighbours_of_the_moving_atom": {"at_the_limiting_saddle": "2 Zr at 2.05 Å and 2 Ti at 2.08 to 2.21 Å", "nearest_other_atom_there": "Zr at 2.75 Å", "nearest_Zr_there_had_they_not_moved": "1.69 Å", "nearest_Zr_when_it_is_on_its_lattice_site": "4 at 2.26 Å"}, "size_correction_in_the_barrier_eV": 0.03, "by_the_learned_potential_alone": {"barrier_eV": 2.12, "energies_along_the_limiting_hop_without_size_correction_eV": [0.0, 0.16, 0.85, 1.73, 2.09, 1.82, 1.42, 1.35, 1.55, 1.78, 1.8, 1.65, 1.55, 1.38, 1.03, 0.69, 0.55, 0.49, 0.48, 0.49, 0.55, 0.68, 1.02, 1.37, 1.56, 1.66, 1.83, 1.79, 1.56, 1.36, 1.42, 1.83, 2.09, 1.72, 0.84, 0.15, 0.0], "limiting_hop_bows_by_Å": 1.7}}, "structure": {"cell": {"a": 3.326, "b": 4.084, "c": 9.965}, "sites": [["Zr", "4i", 0, 0, 0.3471], ["Ti", "2a", 0, 0, 0], ["N", "2d", 0.5, 0, 0.5]], "relaxed_in": "r²SCAN", "starting_structure": "a calculated one from the Alexandria database"}, "ground_state": {"method": "r²SCAN", "program": "dft", "energy_above_hull_meV_per_atom": 31, "magnetic_order": "none"}, "notes_on_the_results": {"notes": ["In the potential, and before any correction for the cell's size, the limiting hop has a resting place on the way, 1.61 eV below the saddle.", "On the potential's vacancy and saddle, r²SCAN found forces of 0.19 eV/Å (rms). Relaxing them in r²SCAN moved atoms by up to 0.23 Å. That took 1 step for the vacancy and 3 steps for the saddle.", "Of 4 candidate hops, the potential has a finished band for each. With no correction for the cell's size, it has the limiting hop's top at 2.09 eV. The lowest hops that this calculation left to the potential are one of 3.33 Å along a, with its top at 2.68 eV; one of 5.27 Å along ⟨110⟩, at 3.28 eV.", "Joining hops into one network in all three directions takes 2.55 eV, by a calculation that rests partly on structures which only the potential relaxed.", "In the supercell the potential has 2.09 eV for the saddle that limits its own easiest path, and on the same structures, with no atom moved, a second potential, PET-OMat, has 1.96 eV."]}, "run_times": {"this_property": ["The learned potential PET-MAD, relaxations and nudged elastic bands for a vacancy's hops, then single points of the smaller cell in PET-OMat (59 atoms, at least 4 paths, minima and saddles relaxed again with 299 atoms): 1.9 h on 16 vCPUs (AMD EPYC).", "The learned potential PET-MAD, finite-difference Hessian to precondition DFT's steps, 3 runs (59 atoms): 55 to 65 s each on 4 vCPUs (AMD EPYC), summing to 3.0 min.", "r²SCAN single point, 11 runs (59 atoms, 72 k-points): 38 s to 3.5 min each on 16 vCPUs, summing to 20 min.", "Together these used 36 vCPU-hours."]}}